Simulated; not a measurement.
{"material": "amorphous Sr₀.₉Tb₀.₁O₁.₀₅ on GaN", "family": "amorphous insulators on GaN and silicon carbide", "design": {"channel": "GaN", "host": "Sr", "guest": "Tb", "share": 0.1, "nitrogen": 0}, "what": "one cell of amorphous Sr₀.₉Tb₀.₁O₁.₀₅", "formula": "Sr41Tb4O47", "method": "Quenched from the melt with the learned potential PET-MAD, which also gave the vibrations, and relaxed with its cell in r²SCAN (our DFT code). The gap with vibrations is from one snapshot, so its difference from the gap at rest is noisy. A gap is at Γ. It passes over one filled level for every 20 anions, and up to as many empty ones that are spread over fewer than ten atoms. Our DFT code is version 0.2.0, and VASP is version 6.6.1, in our patched build r10. PET-MAD gives forces in two ways, as the gradient of its energy and by a quicker direct prediction, which needn't agree with it. This cell was quenched with the gradient, and the glasses in the method's own check against measurements with the direct forces. The optical permittivity is from r²SCAN in VASP.", "check_against_measurements": {"summary": "Barriers for holes were compared with 18 photoemission values from three groups, mostly of simple oxides on GaN. A change of insulator within one group's values was 0.63 eV off, against 1.03 eV for predicting no change, but among the metal oxides alone it was hardly better than predicting no change. Barriers for electrons failed the same check (1.6 eV off, no better than no change), and oxynitrides, the interface's own dipole and the other properties are unchecked.", "properties": {"barrier for holes": {"bar": "missed, with an error in a change of 0.63 eV, where 0.5 was allowed and predicting no change gives 1.03", "least_change_taken_as_resolved": "0.65 eV"}}, "failed": {"barrier for electrons": "an error in a change of 1.63 eV, against a bar of 0.50 and 1.60 for predicting no change"}}, "known_limit": "Against 12 measured cases on GaN and SiC, ten of this method's conduction edges were within about 0.8 eV, as often high as low. MgO's was about 3 eV too low, and that of an oxide of Al and Ti 1.5 eV too high. So a change in the barrier for electrons between insulators was no better than predicting none. Where our DFT code holds a lanthanide's 4f shell in the core, it uses pslibrary's PAW files with an added f projector. That projector was set by agreement with VASP, so a repeat in VASP isn't wholly independent.", "caveats": ["The learned potential treated Tb as Y. DFT has Tb with its 4f shell in the core, so the edges leave out any 4f levels.", "By our own rule, a cell is partly crystallised if its cations' strongest Bragg peak is over half a perfect crystal's. Glassy ones have 0.15 to 0.4 of it, and some lie between.", "The hybrid's gaps of these glasses can miss those of real films by about 2 eV either way. Silica's is 9.9 eV against a measured 8.9 (Afanas'ev and Stesmans, 2000), and MgO's barriers on GaN are 2.3 eV for holes and 0.1 for electrons, against a measured 1.2 and 2.8 (Supardan and colleagues, 2019)."], "quench_ps": 13.8, "partly_crystallised": false, "density_g_cm3": 4.698, "optical_permittivity_zz": 3.387, "gap_ev": {"r2scan": 2.683, "hse06": 3.573, "dielectric_dependent_pbe0": 4.665, "dielectric_dependent_pbe0_with_vibrations": 4.421}, "cations": {"Sr": {"anions_around": 5.317, "median_bond_angstrom": 2.525}, "Tb": {"anions_around": 5.25, "median_bond_angstrom": 2.29}}, "largest_force_left_ev_angstrom": 0.027, "structure_from_learned_potential": {"lattice_angstrom": [[12.248, 0.0, 0.0], [0.0, 12.248, 0.0], [0.0, 0.0, 12.248]], "sites_fractional": [["O", 0.9313, 0.5655, 0.4245], ["Sr", 0.8882, 0.8474, 0.9337], ["Sr", 0.344, 0.8702, 0.8648], ["Sr", 0.946, 0.4099, 0.5462], ["Tb", 0.3201, 0.3971, 0.6889], ["Sr", 0.7262, 0.07, 0.1951], ["Sr", 0.1164, 0.5921, 0.4416], ["Sr", 0.2124, 0.322, 0.4254], ["O", 0.8999, 0.868, 0.4175], ["Sr", 0.7004, 0.0937, 0.8806], ["O", 0.1822, 0.501, 0.8696], ["O", 0.01, 0.3118, 0.3913], ["O", 0.1204, 0.2118, 0.75], ["Sr", 0.805, 0.3165, 0.0497], ["Sr", 0.6372, 0.8389, 0.7418], ["O", 0.0849, 0.9727, 0.2392], ["O", 0.367, 0.8868, 0.3303], ["O", 0.6991, 0.6481, 0.3301], ["O", 0.3931, 0.175, 0.1824], ["Sr", 0.739, 0.5948, 0.0186], ["Sr", 0.5565, 0.2936, 0.5566], ["O", 0.1524, 0.7456, 0.5748], ["O", 0.5704, 0.9527, 0.1432], ["Sr", 0.5392, 0.295, 0.2059], ["O", 0.948, 0.4593, 0.0619], ["O", 0.8904, 0.2048, 0.1897], ["O", 0.2344, 0.6787, 0.0657], ["Sr", 0.5446, 0.8081, 0.2745], ["O", 0.7466, 0.378, 0.553], ["O", 0.9961, 0.7168, 0.8192], ["Sr", 0.8278, 0.9993, 0.5421], ["O", 0.3464, 0.2343, 0.6167], ["O", 0.4166, 0.4427, 0.8291], ["O", 0.0282, 0.0163, 0.5931], ["O", 0.1848, 0.4562, 0.5757], ["Sr", 0.0435, 0.3536, 0.8788], ["Sr", 0.3029, 0.5773, 0.2243], ["O", 0.1216, 0.2366, 0.0354], ["O", 0.6844, 0.6776, 0.6286], ["O", 0.2136, 0.412, 0.2537], ["Sr", 0.0419, 0.3439, 0.1887], ["Sr", 0.5409, 0.3343, 0.921], ["O", 0.391, 0.1935, 0.9319], ["O", 0.8581, 0.2255, 0.8801], ["Sr", 0.5953, 0.5452, 0.4863], ["Sr", 0.9211, 0.8495, 0.2199], ["Sr", 0.2067, 0.105, 0.9093], ["O", 0.4638, 0.4622, 0.6057], ["O", 0.5806, 0.3805, 0.3716], ["Sr", 0.7753, 0.3137, 0.3652], ["Sr", 0.0947, 0.8867, 0.4373], ["Sr", 0.8653, 0.563, 0.2366], ["O", 0.7245, 0.7453, 0.8863], ["Sr", 0.2962, 0.315, 0.0809], ["Sr", 0.2314, 0.8401, 0.1678], ["Sr", 0.0884, 0.8683, 0.7235], ["O", 0.777, 0.1215, 0.3993], ["O", 0.2667, 0.9952, 0.7283], ["Sr", 0.827, 0.6195, 0.7651], ["Tb", 0.5735, 0.5432, 0.2328], ["Sr", 0.5489, 0.5702, 0.7565], ["Sr", 0.9534, 0.0987, 0.7687], ["Sr", 0.3336, 0.7504, 0.4563], ["Sr", 0.2864, 0.0564, 0.2891], ["Sr", 0.356, 0.578, 0.9516], ["Sr", 0.4422, 0.1198, 0.7577], ["Sr", 0.8126, 0.7048, 0.4752], ["O", 0.0418, 0.9828, 0.8932], ["O", 0.9439, 0.4655, 0.734], ["Sr", 0.0006, 0.0796, 0.0745], ["Sr", 0.0592, 0.6165, 0.9971], ["O", 0.4474, 0.4503, 0.119], ["O", 0.315, 0.9673, 0.0322], ["Sr", 0.1072, 0.5853, 0.716], ["O", 0.7857, 0.9725, 0.7396], ["O", 0.5741, 0.6739, 0.1188], ["O", 0.5245, 0.975, 0.8729], ["O", 0.6066, 0.2257, 0.7559], ["Sr", 0.5765, 0.8173, 0.9956], ["Tb", 0.4626, 0.0692, 0.0513], ["O", 0.1896, 0.7199, 0.3261], ["O", 0.4592, 0.721, 0.845], ["O", 0.6289, 0.1909, 0.0555], ["Sr", 0.9853, 0.1247, 0.3614], ["O", 0.7144, 0.4448, 0.1745], ["O", 0.8419, 0.9646, 0.0869], ["Sr", 0.7704, 0.3459, 0.7478], ["Tb", 0.193, 0.1186, 0.6187], ["O", 0.9037, 0.7034, 0.0964], ["O", 0.6913, 0.4783, 0.8676], ["O", 0.4556, 0.6317, 0.3516], ["O", 0.1847, 0.1236, 0.4382]]}, "structure_after_r2scan": {"lattice_angstrom": [[12.227, 0.847, -0.57], [0.847, 12.331, 0.73], [-0.57, 0.73, 11.806]], "sites_fractional": [["O", 0.8856, 0.5958, 0.4763], ["Sr", 0.9063, 0.8484, 0.9024], ["Sr", 0.4151, 0.8563, 0.9299], ["Sr", 0.9504, 0.4048, 0.5726], ["Tb", 0.3452, 0.4046, 0.6467], ["Sr", 0.7529, 0.0532, 0.2222], ["Sr", 0.0629, 0.659, 0.477], ["Sr", 0.1844, 0.3341, 0.4218], ["O", 0.915, 0.8516, 0.4108], ["Sr", 0.7114, 0.0842, 0.8949], ["O", 0.161, 0.4621, 0.9215], ["O", 0.9787, 0.3423, 0.38], ["O", 0.0756, 0.2338, 0.7052], ["Sr", 0.7745, 0.3157, 0.048], ["Sr", 0.6186, 0.8383, 0.7444], ["O", 0.0841, 0.9731, 0.2371], ["O", 0.3267, 0.87, 0.354], ["O", 0.6783, 0.6574, 0.292], ["O", 0.4049, 0.1684, 0.1922], ["Sr", 0.7623, 0.571, 0.9888], ["Sr", 0.5819, 0.287, 0.5445], ["O", 0.1876, 0.7479, 0.5933], ["O", 0.6101, 0.939, 0.1953], ["Sr", 0.5311, 0.2869, 0.2192], ["O", 0.9288, 0.444, 0.029], ["O", 0.8861, 0.1936, 0.1946], ["O", 0.2318, 0.6851, 0.0471], ["Sr", 0.4868, 0.8105, 0.2495], ["O", 0.7536, 0.362, 0.556], ["O", 0.0237, 0.7144, 0.8057], ["Sr", 0.856, 0.9704, 0.5523], ["O", 0.3286, 0.2375, 0.6026], ["O", 0.3749, 0.4873, 0.7962], ["O", 0.0458, 0.0142, 0.5942], ["O", 0.1843, 0.4838, 0.5648], ["Sr", 0.0242, 0.3466, 0.8829], ["Sr", 0.2824, 0.5598, 0.2253], ["O", 0.1301, 0.2042, 0.0577], ["O", 0.66, 0.7041, 0.5989], ["O", 0.1973, 0.3996, 0.2298], ["Sr", 0.0301, 0.3249, 0.1786], ["Sr", 0.5082, 0.3363, 0.9144], ["O", 0.3839, 0.1888, 0.9289], ["O", 0.8588, 0.2105, 0.8944], ["Sr", 0.6267, 0.5418, 0.472], ["Sr", 0.9664, 0.8254, 0.2236], ["Sr", 0.2179, 0.0864, 0.9315], ["O", 0.4747, 0.4794, 0.5724], ["O", 0.5852, 0.3945, 0.3575], ["Sr", 0.7793, 0.3127, 0.3598], ["Sr", 0.1518, 0.9055, 0.4422], ["Sr", 0.8617, 0.5522, 0.2703], ["O", 0.7596, 0.7351, 0.8646], ["Sr", 0.2772, 0.3263, 0.0604], ["Sr", 0.2208, 0.8349, 0.1669], ["Sr", 0.1444, 0.8623, 0.748], ["O", 0.7788, 0.1188, 0.4145], ["O", 0.2806, 0.0076, 0.7588], ["Sr", 0.8539, 0.6526, 0.7087], ["Tb", 0.566, 0.5503, 0.2031], ["Sr", 0.5374, 0.5838, 0.7315], ["Sr", 0.947, 0.1071, 0.7536], ["Sr", 0.337, 0.6877, 0.4662], ["Sr", 0.2674, 0.0688, 0.2596], ["Sr", 0.3862, 0.6036, 0.9561], ["Sr", 0.4428, 0.1155, 0.765], ["Sr", 0.7537, 0.7567, 0.427], ["O", 0.0575, 0.9783, 0.899], ["O", 0.8991, 0.4674, 0.7458], ["Sr", 0.9822, 0.0803, 0.0611], ["Sr", 0.0556, 0.5975, 0.0063], ["O", 0.4414, 0.4509, 0.1042], ["O", 0.3482, 0.959, 0.0863], ["Sr", 0.1696, 0.5775, 0.7506], ["O", 0.7969, 0.9788, 0.7448], ["O", 0.5249, 0.7019, 0.0714], ["O", 0.5589, 0.9684, 0.9116], ["O", 0.5824, 0.2413, 0.7556], ["Sr", 0.6956, 0.8145, 0.0724], ["Tb", 0.4873, 0.0687, 0.0755], ["O", 0.159, 0.7042, 0.3173], ["O", 0.4596, 0.7398, 0.797], ["O", 0.6243, 0.188, 0.0718], ["Sr", 0.9862, 0.1259, 0.3755], ["O", 0.7276, 0.4523, 0.1776], ["O", 0.8353, 0.9534, 0.0666], ["Sr", 0.7506, 0.3575, 0.7598], ["Tb", 0.1873, 0.1269, 0.6204], ["O", 0.8894, 0.6898, 0.1174], ["O", 0.6482, 0.4581, 0.8869], ["O", 0.4441, 0.6265, 0.3173], ["O", 0.1788, 0.1308, 0.4272]]}, "run_times": ["r²SCAN and HSE06 on the channel's crystal in our DFT code (4 atoms): 11 s on 16 vCPUs (Intel Xeon).", "melt and quench of the insulator on the channel with PET-MAD, 10 runs (292 atoms): 576 to 1,419 s each on 16 vCPUs (AMD EPYC, Intel Xeon).", "r²SCAN relaxation of the stack in our DFT code, 10 runs (382 atoms): 804 to 1,933 s each on 16 vCPUs (AMD EPYC, Intel Xeon).", "melt, quench and vibrations of the glass with PET-MAD, on its energy's gradient, 6 runs (92 atoms): 2,009 to 2,906 s each on 4 vCPUs (AMD EPYC).", "r²SCAN relaxation of the glass in our DFT code, 6 runs (92 atoms): 188 to 601 s each on 16 vCPUs (AMD EPYC, Intel Xeon).", "levels of the glass in our DFT code, once with HSE06 and twice with dielectric-dependent PBE0, 6 runs (92 atoms): 206 to 423 s each on 16 vCPUs (AMD EPYC, Intel Xeon)."]}